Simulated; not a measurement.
{"formula": "LiNbO3", "space_group": "R-3c", "property": "relaxed structure and formation energy", "method": {"name": "r²SCAN", "program": "dft", "known_error": "On oxides and halides in our tests, it missed measured formation enthalpies by 0.07 eV per atom and volumes by 1% on average."}, "notes": ["A learned potential took the relaxation's first steps, and DFT finished it. No distortion of lower symmetry was looked for, except any that an order of spins or orbitals brings, so the crystal may be unstable against one.", "The hull is built from a list of measured and predicted phases of these elements, in the same method. Most of those were relaxed by a learned potential and then loosely by DFT, which in a few left the potential's cell as it was.", "In our tests the cohesive energies of 22 transition metals missed by 0.4 eV per atom on average, and a compound carries its elements' errors in proportion.", "The formation energy is relative to bcc Li, bcc Nb and O₂ molecules.", "The gap in r²SCAN is typically 20 to 30% too narrow, by our tests."], "values": {"formation_energy_eV_per_atom": -2.764, "energy_above_hull_meV_per_atom": 32, "cohesive_energy_eV_per_atom": 6.07, "band_gap_eV": 2.97, "gap_is_direct": false, "least_direct_gap_eV": 3.09, "density_g_per_cm3": 4.62, "volume_Å3_per_atom": 10.62, "magnetic_order": "none", "dimensions_of_bonding": 3, "is_polar": false, "nearest_neighbours_Å": {"Li–O": 1.96, "Nb–O": 1.98}, "neighbours": {"Li": "9 O (3 at 1.96 and 6 at 2.80 Å) [3 more O at 3.22 Å]", "Nb": "6 O at 1.98 Å [NbO₆ octahedron]", "O": "3 Li (1 at 1.96 and 2 at 2.80 Å) and 2 Nb at 1.98 Å"}, "shortest_distances_of_other_pairs_Å": {"Li–Nb": 3.2, "Li–Li": 3.76, "Nb–Nb": 3.76}, "lowest_mixture_of_other_formulas": [{"formula": "LiNb3O8", "space_group": "P2_1/c", "share_of_atoms": 0.6, "formation_energy_eV_per_atom": -2.864, "structure_is_from": "the Materials Project"}, {"formula": "Li3NbO4", "space_group": "I-43m", "share_of_atoms": 0.4, "formation_energy_eV_per_atom": -2.628, "structure_is_from": "the Materials Project"}], "energy_above_that_mixture_meV_per_atom": 5}, "measured": ["The measured melting point is 1523 K, at the congruent composition, with 48.4 mol% Li₂O, by differential thermal analysis (Bashir et al., arXiv:2403.07527, 2024).", "Measured on LiNbO3 (R3c): band gap 3.88 eV (UV absorption edge).", "Measured on LiNbO3 (R3c): band gap 4.0 eV (approximate value).", "Measured on LiNbO3 (trigonal 3m, R3c): density 4.64 g/cm³ (single crystal).", "Measured on LiNbO3 (point group 3m, R3c): density 4.7 g/cm³ (single crystal).", "Measured on LiNbO3 (R3c): density 4.644 g/cm³ (single crystal, 277 K).", "Measured on LiNbO3 (R3c): formation enthalpy -1338 kJ/mol, or -2.774 eV/atom.", "Measured on LiNbO3 (hexagonal, R3c): formation enthalpy -1365.2 kJ/mol, or -2.8299 eV/atom (298 K).", "Measured on LiNbO3 (rhombohedral, R3c): formation enthalpy -1342 kJ/mol (powder, 298 K, oxide melt solution calorimetry with thermochemical cycle).", "Measured on LiNbO3 (R3c): optical gap 3.78 eV (single crystal, indirect, non-reduced crystal, optical absorption).", "Measured on LiNbO3 (R3c): smallest direct gap 3.9 eV (single crystal, 298 K, direct transition).", "Measured on LiNbO3 (R3c): smallest direct gap 4.3 eV (single crystal, 298 K, direct transition).", "Measured on LiNbO3 (R3c): smallest direct gap 3.8 eV (single crystal, optical absorption).", "Measured: volume 10.29 Å³/atom (diffraction)."], "structure": {"cell": {"a": 5.185, "c": 13.689}, "sites": [["Li", "6a", 0, 0, 0.25], ["Nb", "6b", 0, 0, 0], ["O", "18e", 0.3785, 0, 0.25]], "relaxed_in": "r²SCAN", "before_relaxation": {"source": "a calculated one from the Materials Project", "space_group": "R-3c", "cell": {"a": 5.269, "c": 13.903}, "sites": [["Li", "6a", 0, 0, 0.25], ["Nb", "6b", 0, 0, 0], ["O", "18e", 0.3796, 0, 0.25]]}}, "notes_on_the_results": {"notes": ["The crystal lies 32 meV per atom above another structure of this formula, a measured one (COD 2101175) in space group R3c. That structure has a formation energy of −2.797 eV per atom and 10.6 Å³ per atom, and is listed with 10 atoms in its primitive cell. On its own mesh of k-points, that structure's gap is 4.0 eV in r²SCAN.", "No moments survive from a start with parallel spins.", "The band gap is indirect, from a point near k = (0.15, 0.15, 0) to the zone-boundary point k = (0, 0.5, 1). The least direct gap lies at Γ. Here k is in the reciprocal axes of the conventional cell."]}, "run_times": {"relaxation_and_ground_state": ["r²SCAN single point, 2 runs (10 atoms): 4 s (7×7×7 k-mesh) and 7 s (108 k-points, spin-polarised) on 4 vCPUs (Intel Xeon).", "r²SCAN relaxation (10 atoms, 108 k-points, 5 steps): 7 s on 4 vCPUs (Intel Xeon).", "r²SCAN single point with band energies, 3 runs (10 atoms, 108 k-points): from 2 s (bands at 16 k-points) to 4 s (bands at 67 k-points) on 4 vCPUs (Intel Xeon), summing to 9 s.", "Together these used 1.8 vCPU-minutes."]}}